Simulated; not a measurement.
{"series": "Substitutional C at the perfect screw dislocation (glide set) in diamond-cubic elements", "what_changes": "the host", "about": "These values are gathered from the members' own records, and the series may have further members that aren't given here. A pair of members is compared in the methods that have both. The methods disagree on it if two put it in opposite orders, each by more than any stated margin, and it's otherwise too close to tell if one is within that margin. Signs are counted likewise. A percentage is null where the mean size is within the margin. Agreement between methods doesn't show that they're right.", "quantities": [{"quantity": "the binding energy at the best place found, with the Fermi level at mid-gap unless a note says otherwise, in eV (positive for attraction)", "methods_and_checks": ["Plane-wave PAW DFT, on periodic arrays of dislocations 1 to 4 nm apart. r²SCAN relaxed the structures, and the other methods are single points. This kind of calculation missed its small check against measurements. In Si, r²SCAN binds neutral O 44% and neutral B 90% more strongly than measured, and neutral Au 53% more weakly, though measurements average over sites. A weaker check of sites, mostly against images of nitride alloys, passed with 9 of 10: in eight cases in GaN, AlN and diamond (four from one experiment) r²SCAN puts the solute on the observed side of the core, as its size alone would, and in GaN it picks the dislocation that gathers more Al, but not the one that gathers more Mg. Binding energies in other hosts, and the charge levels, are unchecked."], "members": [{"member": "Si", "r²SCAN": 0.28, "HSE06": 0.29, "dielectric-dependent r²SCAN hybrid": 0.29}, {"member": "Ge", "note": "Its Fermi level is 48% of the way up the gap. In r²SCAN the clean cell would itself take up charge at that Fermi level, so the neutral line isn't the true reference there. Its record lists other doubts.", "r²SCAN": 0.28, "HSE06": 0.28, "dielectric-dependent r²SCAN hybrid": 0.29}], "agreement": {"margin": 0.03, "all methods": {"on_each_member's_sign": {"agree": 2, "disagree": 0}, "on_each_pair's_order": {"agree": 0, "disagree": 0, "too_close_to_tell": 1}}, "HSE06 against r²SCAN": {"on_each_member's_sign": {"agree": 2, "disagree": 0}, "on_each_pair's_order": {"agree": 0, "disagree": 0, "too_close_to_tell": 1}, "mean_difference": 0.005, "mean_absolute_difference_as_percent_of_the_mean_size": 1.8, "mean_absolute_difference_in_changes_between_members_as_percent_of_their_mean_size": null}, "dielectric-dependent r²SCAN hybrid against r²SCAN": {"on_each_member's_sign": {"agree": 2, "disagree": 0}, "on_each_pair's_order": {"agree": 0, "disagree": 0, "too_close_to_tell": 1}, "mean_difference": 0.01, "mean_absolute_difference_as_percent_of_the_mean_size": 3.6, "mean_absolute_difference_in_changes_between_members_as_percent_of_their_mean_size": null}}}]}